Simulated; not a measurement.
{"film": "Rh", "face": "Rh(211)", "precursor": "Rh(CH2CHCH2)(CO)2", "co_reactants": ["O2", "H2"], "about": "A calculated cycle of thermal atomic layer deposition (ALD), in growth on one face of the film itself, so it says nothing of nucleation on another material. Its values are calculated, and use a measurement only where they say so. The precursor and the process may never have been tried, and volatility wasn't calculated. * marks an adsorbed species, (g) a gas and (s) a solid. Formulas show which atoms are joined, and no multiple bonds.", "caveat": "In rev-vdW-DF2's tests of this slab with Cl, CO and an adatom, a finer k-mesh than the energies' moved an energy of adsorption by up to 0.02 eV (1.3%), a wider cell (where the site was the same) by 0.006 eV (0.4%), and more held layers by 0.03 eV (1.7%), where the percentages are of those energies' mean size. The clean slab has no moment in rev-vdW-DF2, but r²SCAN+rVV10 has a magnetic state that is 2 meV an atom lower, which isn't used.", "series": ["Thermal ALD on Rh(211) with O2 and then H2, in which the metal's precursor changes", "Thermal ALD on Rh(211) from Rh(CH2CHCH2)(CO)2, in which the co-reactant changes", "Thermal ALD from Rh(CH2CHCH2)(CO)2 and O2 and then H2, in which the film or its face changes"], "conditions": "Rh(CH2CHCH2)(CO)2 at 10 Pa for 2 s, then O2 at 100 Pa for 10 s, then H2 at 100 Pa for 10 s, each followed by 5 s in vacuum.", "method": {"slab": "The slab was cut from the crystal at rev-vdW-DF2's lattice (a = 3.811 Å), and is 8.4 Å thick, with its lowest 50% of atoms held. It has (111) terraces three atoms wide, between (100) steps.", "dft": "Plane-wave PAW DFT in our DFT code. Each adsorbed fragment and each step was calculated alone on a slab about 11 to 14 Å wide. Learned potentials proposed poses and paths, and rev-vdW-DF2 gave the structures and the adsorbates' harmonic vibrations. r²SCAN+rVV10, optB88-vdW and RPBE are single points on those. optB88-vdW is close kin to rev-vdW-DF2, so their agreement shows little. RPBE has no dispersion, and can leave a molecule unbound on those structures, which acts as a false barrier to its landing, so its kinetics means little for bulky precursors.", "network": "The steps were listed by rule: the loss of each ligand, the scissions of small fragments, chosen transfers of H and of ligands, and the ways to volatile products. A step outside that list may be faster. A metal complex or silane that any of our cycles doses is taken only in the pose in which it lands, even where a step makes it on the face. Some have a form that is lower by 0.2 to about 2 eV, so such a step can be far too slow. A larger ligand breaks down only by the one or two routes that a rough search with the learned potential PET-MAD found easiest, and takes H in one order. That choice matters: for one Ru precursor, adding other cycles' carbon fragments cut the growth 7 to 600 times, and the precursor's own deposition thousands of times.", "rates": "Harmonic transition-state theory, on the adsorbates' own modes less a saddle's lowest, with those under 50 cm⁻¹ raised to that, and ideal gases with their full entropy. There's no tunnelling, and equivalent paths count once. Diffusion and a molecule's landing in its adsorbed state are assumed to have no barrier. An atom joins or leaves a solid, with no barrier, as a bare adatom. On a flat face a lone one usually lies well above the solid, so the last ligand may leave more easily at a real step or island. A metal atom can also do so with one of the face's O, as at a kink, and in a further run with one halogen. Either can give etching, which may or may not be real. Where DFT's layers of a compound film's own elements, or of Al or Zn, gather into islands, atoms also pass straight between those and the solids, which can speed etching as well as growth, though a step's values are a lone adatom's. Other atoms first have to leave theirs.", "simulation": "Our own mean-field rate equations, with 15 sites a nm² and nothing fitted to measurements, ran from the clean face for up to 100 cycles. Residues can go on building up for thousands, so even a growth that isn't marked as still changing may later fall, or stop. By-products never return, one with a metal, Si or B but no C or H leaves no faster than its vapour pressure in that functional allows (where it isn't also a reactant, and the calculated solids and 100 Pa of O2 can make it up; RPBE's is often many powers of ten above the others', and can give false etching), and the face keeps its structure. In a cycle, residues stay on top and block the face, and a solid that their chemical potentials favour is only noted. The precursor was also run by itself, on the steps that all its cycles on this face share, and once more with its metal's carbides, nitrides, oxides and phosphides free to grow and one atomic layer of the film within reach. Any carbon of its own can also become graphite, with no barrier, in a third such run, and in no other. In those three its own O, and its N except on a nitride, are crowded as its other fragments are. No other solid has a surface of its own, so the model can miss the growth of an oxide that ends a real window. The cycles ended sooner only where they repeated exactly, or were very slow to integrate. Any others are marked as still changing if their deposit varied by over 5% plus 0.005 atoms a nm² in the last 30, unless they swing. A swing's mean can depend on the time steps. Bare foreign adatoms that are under 1e-20 a site name no solid, unless the face also holds islands of them, or bare carbon chains.", "crowding": "A fragment's binding weakens as in DFT's layers of it, or of one with the same two or more atoms other than H, and steeply beyond the densest, which a small cell can make too sharp for a large ligand. Any other, and NH3, is raised by the layer's spreading pressure times its van der Waals footprint, and if it's volatile by at most its binding. Any attraction in DFT's layers is left out, unless single atoms gather into islands. A gas with a calculated vapour pressure counts as volatile above 1e-4 Pa, a sharp switch that can itself start or stop the growth. Only this cycle's own layers lend their curves, so another cycle on this face may crowd the same fragment differently. A molecule that may lie on top of the layer takes almost no room, so one that evaporates slowly can pile up past a layer. A metal complex's saddle is raised as its reactants are, and any other by the mean of its two sides. There are no hydrogen bonds between unlike species, so NH3 and H2O are hindered too much. In 5678 of our rev-vdW-DF2 calculations of a fragment or a saddle in a layer of another, made after this rule was chosen, the mean rise was 0.52 eV, and 0.80 eV by this rule, whose mean error was 0.50 eV (77% of the rises' mean size). 40% of those layers were of O, CO, Cl or F, and 75% on pure metals. A full layer can jam, since a step's products need their whole size in it, which can give a false lack of growth. Growth can be very sensitive to those sizes: making one residue 7% smaller cut one cycle's a hundredfold, and giving fragments that differ only in H their own sizes, in place of one, moved some onsets by over 200 K, in several functionals alike. The model also assumes that H crowds only H, that bare metal atoms crowd only each other, that a co-reactant's own O, N, halogen, Si, B, Al or Zn species crowd only each other (but for O beside a halide or oxide precursor), and that all the rest crowd each other. In DFT's layers those groups do crowd each other. The assumption stands in for a real layer's defects and for reactions on top of it, so the groups' amounts can add up to more than a real face holds. One further run has a single group. Where a layer was calculated in two cells, and its lone fragment binds more strongly in the wider one than in the narrower, that gain is left out, as is any smaller repulsion."}, "checks_against_measurements": ["This model missed our pass mark against published processes (70% of each outcome right, and temperatures within 50 K, better than guessing their median and 75% in order). So did an earlier version, whose cases guided its changes. It ran at its own doses, on flat faces, and is fitted to no case, but wasn't built blind to any. Growth counted, self-limited or not, at any temperature that the paper tried, unless one foreign solid stayed favoured. The figures are rev-vdW-DF2's. Its new cases are too few for a pass. Of 6 processes that grew the metal, it grew it in 3, but all of those are just old cases with one more dose. In 6 that grew an oxide or a nitride, it grew no metal, but nothing else either. For 7 precursors, its temperatures of decomposition were a mean 219 K from the published ones (42% of the absolute temperature; +162 K with its sign), or 120 K (23%; +40 K) if their carbon can become graphite, against 85 K for guessing their median. Many of the published ones are only upper bounds, and one is disputed. On the old cases, which are no test of the changes, it grew the metal in 19 of the 24 that did (RPBE in 4, and rev-vdW-DF2 in 2 if every adsorbate crowds every other), and wrongly in 3 of the 11 that didn't. It was off by 78 K (16%; +58 K) in 18 lowest reported temperatures of growth, against 47 K for guessing, and by 267 K (50%; +255 K) in 8 of decomposition, or 126 K (24%; +37 K) with graphite, against 86 K. Temperatures outside 50 to 650 °C count as those ends, and without graphite 9 of the 15 precursors didn't decompose below 650 °C. Most of the processes that grew the metal burn the ligands of Ru, Rh or Ir, and none confirms the model's growth from a chloride, or of a silicide or an aluminide.", "Against the tabulated enthalpies of 26 whole reactions of 12 precursors (halides, carbonyls and RuO₄), for each molecule of precursor, the mean absolute error was 1.57 eV (47% of the mean size) in rev-vdW-DF2, 1.59 (47%) in r²SCAN+rVV10, 1.94 (57%) in optB88-vdW and 1.76 (52%) in RPBE. Every one was too far uphill in every method, so the methods' spread doesn't show this error. VASP repeated three of them in all but RPBE, and was a further 0.05 to 0.36 eV uphill (2% to 13% of the error). In rev-vdW-DF2, 93 differences between them of over 0.3 eV (5.1 on average) were 15% off, and 95% had the right sign. So rev-vdW-DF2 missed our pass mark (0.5 eV and 15%). For 3 that burn two precursors' ligands, the mean absolute error was 5.53 eV (8.9% of the mean size) in rev-vdW-DF2, 4.46 (7.1%) in r²SCAN+rVV10, 5.67 (9.1%) in optB88-vdW and 4.88 (7.8%) in RPBE. So rev-vdW-DF2 missed our pass mark (the same).", "Against 15 barriers of small molecules on Ru, Rh, Ir and NiAl, derived from measurements (three are those of functionals that match molecular beams, one of them RPBE), the mean absolute error was 0.41 eV (46% of the mean size) in rev-vdW-DF2, 0.50 (55%) in r²SCAN+rVV10, 0.35 (39%) in optB88-vdW and 0.16 (18%) in RPBE. On average rev-vdW-DF2 put the 7 from the gas 0.56 eV (77%) too low, the 5 splittings on the surface 0.29 eV (31%) too low and the 3 recombinations 0.28 eV (22%) too high. In rev-vdW-DF2, 29 differences between them of over 0.2 eV (0.87 on average) were 58% off, and 86% had the right sign. So rev-vdW-DF2 missed our pass mark (0.2 eV and 25%, with differences under 50% off and 85% right in sign). RPBE met it. Trends between faces are barely tested. No measured case had a halogen, a precursor or a large ligand, or was on Mo or a silicide.", "Against 9 binding energies of H, O and small molecules on Ru, Rh and Ir, derived from measurements, the mean absolute error was 0.33 eV (29% of the mean size) in rev-vdW-DF2, 0.49 (43%) in r²SCAN+rVV10, 0.33 (29%) in optB88-vdW and 0.29 (25%) in RPBE. In rev-vdW-DF2, all of them were too strong. RPBE's error is mostly that of NH₃ and two alkanes, which it binds too weakly or not at all. In rev-vdW-DF2, 7 differences between them of over 0.2 eV (0.61 on average) were 25% off, and 100% had the right sign. So rev-vdW-DF2 missed our pass mark (0.2 eV and 25%, with differences under 50% off and 85% right in sign). Trends between faces are barely tested. No measured case had a halogen, a precursor or a large ligand, or was on Mo or a compound."], "this_network": {"fragments": 59, "steps": {"with a saddle": 118, "with no saddle on their lowest proposed path": 3}, "layers": 11}, "how_steps_are_given": "Each functional's list is the reaction energy and the barrier (electronic, in eV), and log10 of the rate constant per second at 200, 300 and 400 °C. All are for the bare face, and count from reactants that lie apart, so crowding changes them. A rate is the constant times each reactant's coverage, and a landing's is for one site at its dose's pressure. The bonds and the prefactor are rev-vdW-DF2's, and the prefactor goes with the electronic barrier at 300 °C. The lists of fastest steps rank only scissions, chosen transfers and desorption, and not additions or most other reverse steps, which may be faster.", "cycle": {"simulation": "rev-vdW-DF2's at 225 °C", "outcome": "self-limited growth", "its last cycle's balance for each Rh atom, to two figures, without traces but with side reactions, which an endless supply of gas can make huge": "Rh(CH2CHCH2)(CO)2(g) + 2.8 H2(g) + 3.8 O2(g) → Rh(s) + 0.43 CH3CHCH2(g) + 1.7 CO2(g) + 2 CO(g) + 4.1 H2O(g)", "route": "One closed route along that cycle's net flows, for one unit of Rh. Others run beside it, so its net reaction needn't be the balance. On balance this route takes up no H2.", "net": {"reaction": "Rh(CH2CHCH2)(CO)2(g) + 17/4 O2(g) → Rh(s) + 3 CO2(g) + 2 CO(g) + 5/2 H2O(g)", "electronic energy, and free energy at 200, 300 and 400 °C with each gas at 1 bar, in eV": {"rev-vdW-DF2": [-16.84, -18.09, -18.36, -18.63], "r²SCAN+rVV10": [-16.61, -17.87, -18.14, -18.4], "optB88-vdW": [-16.84, -18.09, -18.36, -18.63], "RPBE": [-16.29, -17.55, -17.81, -18.08]}, "agreement": "The functionals agree on the sign at 300 °C, where they differ by up to 0.55 eV, or 3% of its mean size.", "by_other_methods": {"about": "Enthalpy at 298 K, partly from measurement. The gases and the solid's free atoms are in each method, in Gaussians, with rev-vdW-DF2's vibrations. The atoms condense by their elements' measured enthalpies of sublimation (CRC Handbook, 2000), and a compound forms from its elements in rev-vdW-DF2. It has no spin–orbit coupling, whose lowering of a heavy atom would put deposition further downhill. No rate or simulation uses it. Against the tabulated enthalpies of 12 reductions of gaseous halides and oxides by H₂, the mean absolute error was 0.46 eV (20% of the mean size) in ωB97M-V, 0.55 (23%) in ωB97M(2) and 0.35 (15%) in CCSD(T). So ωB97M-V missed our pass mark (0.5 eV and 15%). On the 26 reactions by which the slabs' methods were checked, the mean absolute error was 0.72 eV (21% of the mean size) in ωB97M-V, 0.85 (25%) in ωB97M(2) and 0.32 (9.4%) in CCSD(T). On the 3 that burn ligands, the mean absolute error was 1.68 eV (2.7% of the mean size) in ωB97M-V, 1.68 (2.7%) in ωB97M(2) and 0.32 (2.1%) in CCSD(T) (on the 1 that gave a value). No scored case had Rh or Ir.", "enthalpy_at_25_°C_eV": {"CCSD(T)": -18.68, "ωB97M-V": -18.72, "ωB97M(2)": -18.18}}}, "doses": [{"dose": "Rh(CH2CHCH2)(CO)2", "sum": "Rh(CH2CHCH2)(CO)2(g) → Rh(s) + CCHC* + 2 CO(g) + 2 H2(g)", "steps": [{"step": "Rh(CH2CHCH2)(CO)2(g) → Rh(CH2CHCH2)(CO)2*", "rev-vdW-DF2": [-4.3, 0.0, 3.8, 3.7, 3.7], "r²SCAN+rVV10": [-4.9, 0.0, 3.8, 3.7, 3.7], "optB88-vdW": [-4.17, 0.0, 3.8, 3.7, 3.7], "RPBE": [-2.3, 0.0, 3.8, 3.7, 3.7]}, {"step": "Rh(CH2CHCH2)(CO)2* → Rh(CH2CHCH2)(CO)* + CO*", "rev-vdW-DF2": [-0.39, 0.11, 12.1, 12.2, 12.4], "r²SCAN+rVV10": [-0.43, 0.13, 11.8, 12.1, 12.2], "optB88-vdW": [-0.39, 0.06, 12.5, 12.6, 12.7], "RPBE": [-0.48, 0.05, 12.7, 12.8, 12.9], "bonds_at_the_saddle": "Rh–C 2.36 Å", "log10_prefactor": 13.2}, {"step": "Rh(CH2CHCH2)(CO)* → Rh(CH2CHCH2)* + CO*", "rev-vdW-DF2": [-0.05, 0.39, 8.5, 9.2, 9.7], "r²SCAN+rVV10": [-0.01, 0.4, 8.5, 9.2, 9.7], "optB88-vdW": [-0.04, 0.41, 8.3, 9.1, 9.6], "RPBE": [-0.11, 0.48, 7.6, 8.5, 9.1], "bonds_at_the_saddle": "Rh–C 2.44 Å", "log10_prefactor": 12.7}, {"step": "Rh(CH2CHCH2)* → Rh* + CH2CHCH2*", "note": "Its lowest proposed path had no saddle. Any further barrier is the height of a pose on that path over the lowest one.", "rev-vdW-DF2": [-0.13, 0.05, 12.5, 12.7, 12.9], "r²SCAN+rVV10": [-0.11, 0.08, 12.2, 12.5, 12.7], "optB88-vdW": [-0.18, 0.0, 13.0, 13.1, 13.1], "RPBE": [-0.23, 0.0, 13.0, 13.1, 13.1], "log10_prefactor": 13.1}, {"step": "CH2CHCH2* → CH2CHCH* + H*", "rev-vdW-DF2": [0.26, 0.68, 6.4, 7.4, 8.2], "r²SCAN+rVV10": [0.17, 0.68, 6.4, 7.4, 8.1], "optB88-vdW": [0.36, 0.76, 5.6, 6.7, 7.6], "RPBE": [0.57, 0.85, 4.6, 5.9, 6.9], "bonds_at_the_saddle": "C–H 1.64 Å", "log10_prefactor": 13.4}, {"step": "CH2CHCH* → CHCHCH* + H*", "rev-vdW-DF2": [-0.28, 0.45, 9.7, 10.3, 10.7], "r²SCAN+rVV10": [-0.38, 0.4, 10.2, 10.7, 11.0], "optB88-vdW": [-0.21, 0.57, 8.3, 9.2, 9.7], "RPBE": [-0.09, 0.66, 7.4, 8.4, 9.1], "bonds_at_the_saddle": "C–H 1.45 Å", "log10_prefactor": 14.2}, {"step": "CHCHCH* → CHCHC* + H*", "rev-vdW-DF2": [-0.53, 0.21, 12.0, 12.2, 12.4], "r²SCAN+rVV10": [-0.59, 0.19, 12.2, 12.4, 12.5], "optB88-vdW": [-0.47, 0.29, 11.1, 11.5, 11.7], "RPBE": [-0.58, 0.17, 12.5, 12.6, 12.7], "bonds_at_the_saddle": "C–H 1.43 Å", "log10_prefactor": 14.1}, {"step": "CHCHC* → CCHC* + H*", "rev-vdW-DF2": [0.36, 0.97, 4.5, 6.1, 7.2], "r²SCAN+rVV10": [0.32, 0.97, 4.5, 6.1, 7.2], "optB88-vdW": [0.46, 1.09, 3.3, 5.1, 6.4], "RPBE": [0.5, 1.13, 2.9, 4.8, 6.1], "bonds_at_the_saddle": "C–H 1.56 Å", "log10_prefactor": 14.7}, {"step": "CO* → CO(g)", "times": "2", "rev-vdW-DF2": [2.17, 2.17, -6.7, -2.8, -0.1], "r²SCAN+rVV10": [2.37, 2.37, -8.8, -4.5, -1.6], "optB88-vdW": [2.11, 2.11, -6.1, -2.3, 0.3], "RPBE": [1.76, 1.76, -2.3, 0.9, 3.0], "log10_prefactor": 16.3}, {"step": "2 H* → H2*, with no saddle by assumption", "times": "2", "note": "Many starts of H2* fell apart as they relaxed on the learned potential PET-MAD, so the simulation lets it split and rejoin with no saddle, beside any path that has one. DFT didn't test that.", "reaction_energy_eV": {"rev-vdW-DF2": 0.54, "r²SCAN+rVV10": 0.6, "optB88-vdW": 0.52, "RPBE": 0.48}}, {"step": "H2* → H2(g)", "times": "2", "rev-vdW-DF2": [0.59, 0.59, 8.3, 9.3, 10.0], "r²SCAN+rVV10": [0.75, 0.75, 6.5, 7.8, 8.7], "optB88-vdW": [0.52, 0.52, 9.0, 9.8, 10.4], "RPBE": [0.38, 0.38, 10.5, 11.1, 11.5], "log10_prefactor": 14.4}, {"step": "Rh* → Rh(s)", "reaction_energy_eV": {"rev-vdW-DF2": -0.4, "r²SCAN+rVV10": -0.39, "optB88-vdW": -0.38, "RPBE": -0.34}}]}, {"dose": "O2", "sum": "CCHC* + 17/4 O2(g) → 3 CO2(g) + 1/2 H2O(g) + 2 O*", "steps": [{"step": "CCHC* → CHC* + C*", "rev-vdW-DF2": [-0.89, 1.06, 2.3, 4.2, 5.6], "r²SCAN+rVV10": [-1.07, 1.0, 3.0, 4.8, 6.0], "optB88-vdW": [-0.8, 1.21, 0.8, 2.9, 4.5], "RPBE": [-0.83, 1.16, 1.3, 3.4, 4.9], "bonds_at_the_saddle": "C–C 1.80 Å", "log10_prefactor": 13.6}, {"step": "O2(g) → O2*", "times": "17/4", "rev-vdW-DF2": [-2.22, 0.0, 5.2, 5.1, 5.1], "r²SCAN+rVV10": [-2.15, 0.0, 5.2, 5.1, 5.1], "optB88-vdW": [-2.24, 0.0, 5.2, 5.1, 5.1], "RPBE": [-1.64, 0.0, 5.2, 5.1, 5.1]}, {"step": "CHC* → C2* + H*", "rev-vdW-DF2": [0.39, 1.05, 3.4, 5.1, 6.4], "r²SCAN+rVV10": [0.32, 1.05, 3.4, 5.2, 6.4], "optB88-vdW": [0.44, 1.11, 2.7, 4.6, 5.9], "RPBE": [0.48, 1.13, 2.5, 4.5, 5.8], "bonds_at_the_saddle": "C–H 1.56 Å", "log10_prefactor": 14.4}, {"step": "O2* → 2 O*", "times": "17/4", "rev-vdW-DF2": [-2.45, 0.23, 10.8, 11.2, 11.5], "r²SCAN+rVV10": [-2.6, 0.33, 9.7, 10.3, 10.7], "optB88-vdW": [-2.46, 0.2, 11.1, 11.4, 11.7], "RPBE": [-2.34, 0.22, 10.9, 11.3, 11.6], "bonds_at_the_saddle": "O–O 1.72 Å", "log10_prefactor": 13.2}, {"step": "C2* + O* → CCO*", "rev-vdW-DF2": [-0.06, 1.77, -6.2, -2.9, -0.6], "r²SCAN+rVV10": [0.02, 1.87, -7.2, -3.8, -1.3], "optB88-vdW": [-0.08, 1.73, -5.8, -2.6, -0.3], "RPBE": [-0.25, 1.9, -7.6, -4.1, -1.6], "bonds_at_the_saddle": "C–O 2.06 Å", "log10_prefactor": 12.7}, {"step": "CCO* → CO* + C*", "rev-vdW-DF2": [-0.96, 0.45, 8.7, 9.5, 10.1], "r²SCAN+rVV10": [-1.08, 0.47, 8.5, 9.4, 10.0], "optB88-vdW": [-0.93, 0.45, 8.7, 9.5, 10.1], "RPBE": [-1.0, 0.44, 8.8, 9.6, 10.2], "bonds_at_the_saddle": "C–C 1.90 Å", "log10_prefactor": 13.5}, {"step": "C* + O* → CO*", "times": "2", "rev-vdW-DF2": [-0.45, 1.25, -0.7, 1.6, 3.3], "r²SCAN+rVV10": [-0.34, 1.33, -1.5, 1.0, 2.7], "optB88-vdW": [-0.59, 1.19, 0.0, 2.2, 3.7], "RPBE": [-0.75, 1.32, -1.4, 1.0, 2.8], "bonds_at_the_saddle": "C–O 2.04 Å", "log10_prefactor": 12.7}, {"step": "CO* + O* → CO2*", "times": "3", "rev-vdW-DF2": [0.62, 1.23, -1.0, 1.3, 2.9], "r²SCAN+rVV10": [0.47, 1.14, -0.1, 2.0, 3.5], "optB88-vdW": [0.7, 1.29, -1.7, 0.7, 2.4], "RPBE": [1.05, 1.63, -5.2, -2.2, -0.1], "bonds_at_the_saddle": "C–O 1.89 Å", "log10_prefactor": 12.1}, {"step": "CO2* → CO2(g)", "times": "3", "rev-vdW-DF2": [0.69, 0.69, 9.2, 10.5, 11.4], "r²SCAN+rVV10": [1.05, 1.05, 5.5, 7.4, 8.7], "optB88-vdW": [0.61, 0.61, 10.0, 11.2, 11.9], "RPBE": [-0.37, 0.0, 13.0, 13.1, 13.1], "log10_prefactor": 16.6}, {"step": "H* + O* → OH*", "rev-vdW-DF2": [-0.11, 0.82, 5.0, 6.4, 7.4], "r²SCAN+rVV10": [-0.13, 0.86, 4.5, 6.1, 7.1], "optB88-vdW": [-0.13, 0.88, 4.3, 5.9, 7.0], "RPBE": [-0.14, 0.95, 3.6, 5.3, 6.5], "bonds_at_the_saddle": "O–H 1.46 Å", "log10_prefactor": 13.6}, {"step": "2 OH* → H2O* + O*", "times": "1/2", "rev-vdW-DF2": [0.6, 0.68, 6.3, 7.4, 8.1], "r²SCAN+rVV10": [0.72, 0.75, 5.6, 6.7, 7.6], "optB88-vdW": [0.62, 0.68, 6.3, 7.3, 8.1], "RPBE": [0.54, 0.8, 5.0, 6.3, 7.2], "bonds_at_the_saddle": "O–H 1.30 Å, H–O 1.16 Å", "log10_prefactor": 13.3}, {"step": "H2O* → H2O(g)", "times": "1/2", "rev-vdW-DF2": [0.65, 0.65, 8.3, 9.4, 10.0], "r²SCAN+rVV10": [0.8, 0.8, 6.8, 8.1, 8.9], "optB88-vdW": [0.65, 0.65, 8.3, 9.3, 10.0], "RPBE": [0.23, 0.23, 12.8, 13.0, 13.1], "log10_prefactor": 15.1}]}, {"dose": "H2", "sum": "2 H2(g) + 2 O* → 2 H2O(g)", "steps": [{"step": "H2(g) → H2*", "times": "2", "rev-vdW-DF2": [-0.59, 0.0, 5.8, 5.7, 5.7], "r²SCAN+rVV10": [-0.75, 0.0, 5.8, 5.7, 5.7], "optB88-vdW": [-0.52, 0.0, 5.8, 5.7, 5.7], "RPBE": [-0.38, 0.0, 5.8, 5.7, 5.7]}, {"step": "H2* → 2 H*, with no saddle by assumption", "times": "2", "note": "Many starts of H2* fell apart as they relaxed on the learned potential PET-MAD, so the simulation lets it split and rejoin with no saddle, beside any path that has one. DFT didn't test that.", "reaction_energy_eV": {"rev-vdW-DF2": -0.54, "r²SCAN+rVV10": -0.6, "optB88-vdW": -0.52, "RPBE": -0.48}}, {"step": "H* + O* → OH*", "times": "4", "values": "as above"}, {"step": "2 OH* → H2O* + O*", "times": "2", "values": "as above"}, {"step": "H2O* → H2O(g)", "times": "2", "values": "as above"}]}]}, "competing_reactions": {"fastest_steps_of_each_reactant_and_ligand": {"Rh(CH2CHCH2)(CO)2*": [{"step": "Rh(CH2CHCH2)(CO)2* → Rh(CO)2* + CH2CHCH2*", "rev-vdW-DF2": [-0.41, 0.04, 12.7, 12.8, 12.9], "r²SCAN+rVV10": [-0.42, 0.09, 12.2, 12.4, 12.5], "optB88-vdW": [-0.42, 0.0, 13.0, 13.1, 13.1], "RPBE": [-0.59, 0.0, 13.0, 13.1, 13.1], "log10_prefactor": 13.2}, {"step": "Rh(CH2CHCH2)(CO)2* → Rh(CH2CHCH2)(CO)* + CO*", "values": "as above"}, {"step": "Rh(CH2CHCH2)(CO)2* → Rh(CH2CHCH)(CO)2* + H*", "rev-vdW-DF2": [-0.11, 0.38, 9.6, 10.2, 10.6], "r²SCAN+rVV10": [-0.14, 0.4, 9.4, 10.0, 10.4], "optB88-vdW": [-0.1, 0.41, 9.3, 9.9, 10.4], "RPBE": [-0.05, 0.44, 9.0, 9.7, 10.2], "log10_prefactor": 13.5}, {"step": "Rh(CH2CHCH2)(CO)2* → Rh(CH2CHCH2)(CO)2(g)", "rev-vdW-DF2": [4.3, 4.3, -27.2, -19.3, -13.7], "r²SCAN+rVV10": [4.9, 4.9, -33.7, -24.6, -18.3], "optB88-vdW": [4.17, 4.17, -25.9, -18.2, -12.8], "RPBE": [2.3, 2.3, -5.9, -1.7, 1.2], "log10_prefactor": 18.5}], "O2*": [{"step": "O2* → 2 O*", "values": "as above"}, {"step": "O2* → O2(g)", "rev-vdW-DF2": [2.22, 2.22, -6.6, -2.6, 0.2], "r²SCAN+rVV10": [2.15, 2.15, -5.9, -2.0, 0.7], "optB88-vdW": [2.24, 2.24, -6.9, -2.8, 0.0], "RPBE": [1.64, 1.64, -0.4, 2.5, 4.5], "log10_prefactor": 16.9}], "H2*": [{"step": "H2* → 2 H*", "rev-vdW-DF2": [-0.54, 0.01, 13.0, 13.1, 13.1], "r²SCAN+rVV10": [-0.6, 0.0, 13.0, 13.1, 13.1], "optB88-vdW": [-0.52, 0.03, 13.0, 13.1, 13.1], "RPBE": [-0.48, 0.02, 13.0, 13.1, 13.1], "bonds_at_the_saddle": "H–H 1.06 Å", "log10_prefactor": 13.2}, {"step": "H2* → H2(g)", "values": "as above"}], "CH2CHCH2*": [{"step": "CH2CHCH2* → CH2CHCH* + H*", "values": "as above"}, {"step": "CH2CHCH2* + O* → CH2CHCH* + OH*", "rev-vdW-DF2": [0.15, 1.61, -3.2, -0.5, 1.4], "r²SCAN+rVV10": [0.03, 1.59, -3.0, -0.3, 1.6], "optB88-vdW": [0.23, 1.72, -4.3, -1.4, 0.6], "RPBE": [0.43, 2.06, -8.0, -4.4, -2.0], "bonds_at_the_saddle": "C–H 1.35 Å, H–O 1.27 Å", "log10_prefactor": 13.7}], "CO*": [{"step": "CO* → C* + O*", "rev-vdW-DF2": [0.45, 1.7, -5.8, -2.8, -0.6], "r²SCAN+rVV10": [0.34, 1.67, -5.5, -2.5, -0.4], "optB88-vdW": [0.59, 1.78, -6.7, -3.5, -1.2], "RPBE": [0.75, 2.07, -9.8, -6.0, -3.4], "bonds_at_the_saddle": "C–O 2.04 Å", "log10_prefactor": 12.2}, {"step": "CO* → CO(g)", "values": "as above"}]}, "the_precursor_alone": {"about": "One dose and purge of the precursor on the clean face at 400 °C, in rev-vdW-DF2's simulation.", "gases_given_off_less_taken_up_per_nm2": {"CO(g)": 16, "H2(g)": 11, "Rh(CH2CHCH2)(CO)2(g)": -8.1, "CH3CHCH2(g)": 2.6, "C2H2(g)": 0.73}, "left_on_each_nm2": {"C2*": 6.6, "C*": 1.5}, "one_of_its_routes": "Rh(CH2CHCH2)(CO)2(g) → Rh(s) + 5/6 CH3CHCH2(g) + 2 CO(g) + 1/4 C2*", "steps": [{"step": "Rh(CH2CHCH2)(CO)2(g) → Rh(CH2CHCH2)(CO)2*", "values": "as above"}, {"step": "Rh(CH2CHCH2)(CO)2* → Rh(CH2CHCH2)(CO)* + CO*", "values": "as above"}, {"step": "Rh(CH2CHCH2)(CO)* → Rh(CH2CHCH2)* + CO*", "values": "as above"}, {"step": "Rh(CH2CHCH2)* → Rh* + CH2CHCH2*", "values": "as above"}, {"step": "CH2CHCH2* → CH2CHCH* + H*", "times": "1/6", "values": "as above"}, {"step": "CH2CHCH* → CHCHCH* + H*", "times": "1/6", "values": "as above"}, {"step": "CHCHCH* → CHCHC* + H*", "times": "1/6", "values": "as above"}, {"step": "CHCHC* → CCHC* + H*", "times": "1/6", "values": "as above"}, {"step": "CCHC* → CHC* + C*", "times": "1/6", "values": "as above"}, {"step": "CHC* → C2* + H*", "times": "1/6", "values": "as above"}, {"step": "CH2CHCH2* + H* → CH3CHCH2*", "times": "5/6", "rev-vdW-DF2": [0.47, 0.63, 5.9, 7.1, 7.9], "r²SCAN+rVV10": [0.54, 0.69, 5.3, 6.6, 7.5], "optB88-vdW": [0.43, 0.66, 5.6, 6.8, 7.7], "RPBE": [0.37, 0.6, 6.2, 7.4, 8.2], "bonds_at_the_saddle": "C–H 1.38 Å", "log10_prefactor": 12.6}, {"step": "CH3CHCH2* → CH3CHCH2(g)", "times": "5/6", "rev-vdW-DF2": [1.68, 1.68, -0.3, 2.7, 4.8], "r²SCAN+rVV10": [1.95, 1.95, -3.2, 0.3, 2.7], "optB88-vdW": [1.64, 1.64, 0.1, 3.0, 5.0], "RPBE": [0.77, 0.77, 9.4, 10.7, 11.6], "log10_prefactor": 17.4}, {"step": "CO* → CO(g)", "times": "2", "values": "as above"}, {"step": "2 C* → C2*", "times": "1/12", "rev-vdW-DF2": [0.57, 2.02, -8.1, -4.4, -1.8], "r²SCAN+rVV10": [0.72, 2.25, -10.6, -6.4, -3.5], "optB88-vdW": [0.42, 1.91, -7.0, -3.4, -1.0], "RPBE": [0.5, 1.9, -6.9, -3.4, -0.9], "bonds_at_the_saddle": "C–C 1.93 Å", "log10_prefactor": 13.3}, {"step": "Rh* → Rh(s)", "values": "as above"}]}, "by_thermodynamics": {"about": "Each reactant's most favourable overall reaction by itself or with the film, whatever its rate, among the calculated solids and this network's gases, by rev-vdW-DF2's free energy at 300 °C.", "Rh(CH2CHCH2)(CO)2": {"reaction": "Rh(CH2CHCH2)(CO)2(g) → Rh(s) + 11/4 C(s) + CO2(g) + 5/4 CH4(g)", "electronic energy, and free energy at 200, 300 and 400 °C with each gas at 1 bar, in eV": {"rev-vdW-DF2": [-2.98, -3.39, -3.47, -3.55], "r²SCAN+rVV10": [-3.1, -3.51, -3.59, -3.67], "optB88-vdW": [-2.92, -3.33, -3.41, -3.49], "RPBE": [-2.18, -2.58, -2.67, -2.74]}, "agreement": "The functionals agree on the sign at 300 °C, where they differ by up to 0.92 eV, or 28% of its mean size."}, "O2": {"reaction": "Rh(s) + O2(g) → RhO2(s)", "electronic energy, and free energy at 200, 300 and 400 °C with each gas at 1 bar, in eV": {"rev-vdW-DF2": [-2.83, -1.84, -1.65, -1.45], "r²SCAN+rVV10": [-3.03, -2.04, -1.85, -1.66], "optB88-vdW": [-3.05, -2.07, -1.87, -1.68], "RPBE": [-1.83, -0.85, -0.65, -0.46]}, "agreement": "The functionals agree on the sign at 300 °C, where they differ by up to 1.22 eV, or 81% of its mean size."}, "H2": "none"}, "decomposition_in_the_gas": {"method": "Single points in Gaussian bases in our DFT code, on PBE0-D3(BJ) structures, for the single steps that a search with the learned potential OrbMol-v2 found likeliest. Saddles have transition-state theory's rates, and bonds that break without one a ceiling, from rejoining at every collision. The rates are for 10 Pa of the vapour in 100 Pa of N2, and are forward ones alone, so less is lost where the products rejoin. Surfaces, chains and routes of several steps aren't counted, and can be far faster. Against 5 measured rates of silanes' and aluminium alkyls' eliminations at high pressure, the rates were off by a mean factor of 18.1 in ωB97M-V, 19.8 in PBE0-D3(BJ) and 86.0 in r²SCAN-D4. As free-energy barriers, in ωB97M-V, 8 differences between them of over 0.2 eV (0.68 on average) were 29% off, and 100% had the right sign. So ωB97M-V missed our pass mark (tenfold, with differences under 50% off and 85% right in sign). No transition metal's rate was checked, nor the slowing at low pressure. These rates aren't in the simulation.", "Rh(CH2CHCH2)(CO)2": {"fastest_at_400_°C": "Rh(CH2CHCH2)(CO)2 → Rh(CH2CHCH2)(CO) + CO", "log10 of a ceiling on the calculated channels' forward rate per second at 200, 300 and 400 °C": {"ωB97M-V": [-1.3, 1.8, 3.7], "PBE0-D3(BJ)": [-3.8, 0.0, 2.5], "r²SCAN-D4": [-5.3, -1.3, 1.5], "ωB97M(2)": [-3.3, 0.4, 2.8], "CCSD(T)": [-2.2, 1.2, 3.3]}}, "O2": {"fastest_at_400_°C": "O2 → 2 O", "log10 of a ceiling on the calculated channels' forward rate per second at 200, 300 and 400 °C": {"ωB97M-V": [-48.3, -38.7, -32.0], "PBE0-D3(BJ)": [-49.1, -39.4, -32.5], "r²SCAN-D4": [-51.4, -41.2, -34.1], "ωB97M(2)": [-47.9, -38.4, -31.7], "CCSD(T)": [-45.8, -36.6, -30.2]}}, "H2": {"fastest_at_400_°C": "H2 → 2 H", "log10 of a ceiling on the calculated channels' forward rate per second at 200, 300 and 400 °C": {"ωB97M-V": [-39.8, -31.6, -25.8], "PBE0-D3(BJ)": [-38.0, -30.1, -24.5], "r²SCAN-D4": [-39.4, -31.3, -25.6], "ωB97M(2)": [-39.8, -31.6, -25.8], "CCSD(T)": [-40.2, -31.9, -26.1]}}}}, "simulated_growth": {"about": "Simulated every 25 °C. Growth is the metal's atoms a nm² in the last cycle, and counts from 0.15. It's unlimited, as in chemical vapour deposition, if it's over 30 or if a dose of the precursor by itself still deposits over a quarter as much after 200 to 1,900 s of it, on the shared steps, which lack any traps or routes that this cycle's add. That deposit may then still be changing, by tenfold or more. What one reactant deposits otherwise is named at about that share, and etching is a net loss of the metal. Such rates assume an endless supply of gas. Self-limited growth needn't be saturated, since the cycle may clear the residues that stop a reactant by itself. A window is where growth is self-limited, the metal's share of the deposit is within 9 at.% of the film's, the precursor doesn't go on depositing with its residues, and no foreign solid is named. One is named only if it's favoured at the end of every dose (in unlimited growth, of the precursor's), among the elements and the incomplete set of compounds, nearly all binary, that were calculated. The face also has to hold over one atom a nm² of each of its foreign elements, even if only in whole ligands, so a solid may be favoured within a window too. Of several, the one that gains most for each of its atoms is named, though another may be more stable. Where the cycles swing, and no solid passes that test in all of them, one that passes it in over half of them is named. Wherever growth passed those tests as self-limited, up to five cycles were also run with the precursor's dose 100 times as long, and likewise with that of any co-reactant with Al or Zn. The precursor's part of a deposit is its metal, and that co-reactant's is all the rest. Unless that part was then under 4.5 atoms a nm², or under 7.5 times the usual growth, whole runs followed with the dose 10 and 100 times as long, and one that swings gives its mean. A rise from one length to the next is steep if each usual dose's length adds over 0.15 atoms a nm², and over a quarter of the usual growth. Growth doesn't count as self-limited where that part passes 45 atoms a nm² (80 for the precursor on a metal, with a co-reactant of Si or B, or with one of Al or Zn where the precursor alone deposits under 0.15) with or after a steep rise, even if it then levels off. Where the hundredfold dose gave under 45, but over 13.5 and over 22.5 times the usual growth, a dose 1,000 times as long was run too, which counts only if its own rise is steep. All those runs start from the clean face, which a longer dose can poison sooner, so a rise can be missed. The amounts are given up to 400 °C, and not for the further runs. All four functionals put every checked deposition from a halide, a carbonyl or RuO4 too far uphill, by about half of its enthalpy's mean size, so a lack of growth, or etching, may be false even where they agree.", "doubt": "In the model all sites are alike, and each fragment and top has the best place that was found, so on this face every site can act as the step's edge, and the terraces have no paths of their own. As the precursor lands, a ligand already lets go of much of its hold on the metal, so its binding includes that, and its first barriers aren't those of the whole molecule. Whether a search finds such a form is partly chance, and can make similar precursors' binding differ by over 2 eV. The precursor's carbon has no sink in the model's main runs, so any that stays shuts the face, and limits the growth by assumption. A lack of deposition by the precursor alone, or a window's upper end, is therefore no sign that it's stable. In the other limit, if its carbon can also become graphite with no barrier, which may be too easy, the precursor alone first goes on depositing at 200 °C in rev-vdW-DF2. Only bare C atoms and chains become graphite, so any other fragments can jam the face, and delay that by over 100 K. RhO2 leaves as fast as its vapour pressure in the model allows at 350 to 425 °C in RPBE. That rate is an upper bound, and the pressure can be several powers of ten off, so any etching, onset or end of growth there is unsure. At 100 to 125 °C in r²SCAN+rVV10; 175 °C in optB88-vdW; 50 °C in RPBE the cycles don't settle, but swing, and their mean is given. Such swings need the model's uniform layer, and may not be real. Near or below the simulated amounts of O*, DFT's layers rebuild the face or react, so their saturation is unsure, and a real face may go on reacting.", "rev-vdW-DF2": {"°C": [100, 150, 200, 250, 300, 350, 400], "Rh in a cycle": [1.1, 3.7, 5.0, 11, 15, 12, 8.1], "Rh from the precursor alone, with no sink for its carbon": [0.0062, 0, 0.0073, 0.011, 0.0099, 0.02, 0.071], "Rh from the precursor alone, if its residues can form solids, and its carbon graphite, with no barrier": [0.0062, 0.011, 4.7, 12, 86, 660, 3700], "C left in broken ligands by its first dose": [8.6, 8.7, 9.7, 12, 14, 14, 15]}, "r²SCAN+rVV10": {"°C": [100, 150, 200, 250, 300, 350, 400], "Rh in a cycle": [0.97, 3.1, 4.3, 7.3, 18, 17, 14], "Rh from the precursor alone, with no sink for its carbon": [0, 0.029, 0.027, 0.015, 0.01, 0.0099, 0.024], "Rh from the precursor alone, if its residues can form solids, and its carbon graphite, with no barrier": [0, 0.029, 0.22, 7.3, 53, 630, 4600], "where_the_layer_swings_from_cycle_to_cycle_so_that_the_last_ones'_mean_is_given": "75 to 125 °C", "C left in broken ligands by its first dose": [9.6, 8.5, 9.3, 10, 13, 14, 15]}, "optB88-vdW": {"outcomes": {"50 to 325 °C": "self-limited growth", "350 to 650 °C": "unlimited growth, with solid C favoured"}, "°C": [100, 150, 200, 250, 300, 350, 400], "Rh in a cycle": [1.3, 1.6, 5.3, 10, 15, 19, 33], "Rh from the precursor alone, with no sink for its carbon": [0.005, 0.027, 0.029, 0.038, 0.82, 5.9, 24], "Rh from the precursor alone, if its residues can form solids, and its carbon graphite, with no barrier": [0.005, 0.029, 0.039, 1.6, 22, 95, 550], "atoms a nm² in a cycle with longer doses of Rh(CH2CHCH2)(CO)2": {"325 °C": {"times as long": [1, 10, 100], "Rh": [16, 39, 250]}}, "where_the_layer_swings_from_cycle_to_cycle_so_that_the_last_ones'_mean_is_given": "175 °C", "C left in broken ligands by its first dose": [5.3, 7.0, 9.3, 12, 13, 14, 14]}, "RPBE": {"°C": [100, 150, 200, 250, 300, 350, 400], "Rh in a cycle": [1.0, 2.7, 14, 18, 15, 9.8, 4.8], "Rh from the precursor alone, with no sink for its carbon": [0, 0.012, 0.011, 0, 0, 0.019, 0.069], "Rh from the precursor alone, if its residues can form solids, and its carbon graphite, with no barrier": [0, 0.035, 2.3, 35, 290, 2600, 14000], "atoms a nm² in a cycle with longer doses of Rh(CH2CHCH2)(CO)2": {"75 °C, where a longer dose's amounts are still changing": {"times as long": [1, 10, 100], "Rh": [0.41, 0.95, 5.1]}}, "still_changing_in_the_last_cycle": "75 °C", "where_the_layer_swings_from_cycle_to_cycle_so_that_the_last_ones'_mean_is_given": "50 °C", "C left in broken ligands by its first dose": [3.9, 6.0, 11, 11, 11, 11, 10]}, "rev-vdW-DF2, if every adsorbate crowds every other": {"50 to 150 °C": "self-limited growth", "175 °C": "self-limited growth, with solid C favoured", "200 to 300 °C": "self-limited growth", "325 °C": "growth; the deposit rises steeply with a longer dose of Rh(CH2CHCH2)(CO)2, to several layers", "350 to 650 °C": "unlimited growth, with solid C favoured"}}, "one_simulated_cycle": {"about": "Cycle 3 of rev-vdW-DF2's simulation at 225 °C, on each nm². Only the largest amounts are given.", "doses": [{"dose": "Rh(CH2CHCH2)(CO)2", "gases_given_off_less_taken_up": {"CO(g)": 12, "Rh(CH2CHCH2)(CO)2(g)": -5.9, "H2(g)": 5.8, "CH3CHCH2(g)": 2.5}, "left_after_its_purge": {"CCHC*": 2.1, "C*": 1.1, "C2*": 0.78, "CHC*": 0.29, "CHCHC*": 0.2, "CO*": 0.064}}, {"dose": "O2", "gases_given_off_less_taken_up": {"O2(g)": -22, "CO2(g)": 10, "H2O(g)": 1.4}, "left_after_its_purge": {"O*": 22}}, {"dose": "H2", "gases_given_off_less_taken_up": {"H2(g)": -22, "H2O(g)": 22}, "left_after_its_purge": {}}]}, "simulated_window_up_to_400_°C": {"rev-vdW-DF2": "50 to 400 °C", "r²SCAN+rVV10": "50 to 400 °C", "optB88-vdW": "50 to 325 °C", "RPBE": "50 to 75 and 175 to 400 °C", "agreement": "All have one, and share 50 to 75 and 175 to 325 °C.", "rev-vdW-DF2, if every adsorbate crowds every other": "50 to 150 and 200 to 300 °C", "what the precursor's own deposition leaves of each window if its carbon can also become graphite with no barrier": {"rev-vdW-DF2": "50 to 175 °C", "r²SCAN+rVV10": "50 to 200 °C", "optB88-vdW": "50 to 250 °C", "RPBE": "50 to 75 and 175 to 200 °C"}, "caveat": "Within rev-vdW-DF2's window, a long dose of the precursor by itself favours solid C. It might go on decomposing on that solid, which the model can't show, so a real window may end far lower.", "solids_within_a_cycle": "At 225 °C rev-vdW-DF2 favours solid C after Rh(CH2CHCH2)(CO)2, by 1.05 eV an atom; and RhO2 after O2, by 0.50 eV an atom. The model keeps such atoms on top, for another dose to remove, so a real film may be less pure, or that solid.", "self-limited growth, without the window's other conditions": {"rev-vdW-DF2": "50 to 400 °C", "r²SCAN+rVV10": "50 to 400 °C", "optB88-vdW": "50 to 325 °C", "RPBE": "50 to 400 °C"}}}